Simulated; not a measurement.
{"formula": "Na2Tl3OsO6", "space_group": "C2/m", "property": "magnetic ordering temperature, exchange couplings and magnons", "method": {"name": "r²SCAN linear response, with a classical Monte Carlo", "program": "The DFT code and UppASD 6.0.2"}, "notes": ["These values belong to the calculated collinear order, which may well not be the real one, and another order would have others.", "The spins are turned slightly, with all the electrons free to relax, and the energy is mapped on E = −Σ J e·e over pairs of unit vectors, so a positive J favours parallel spins.", "The Curie–Weiss temperature is much rougher than an ordering temperature, and can have the wrong sign where couplings compete.", "A coupling's neighbours are the number of such pairs that an atom of its first site has, on average.", "The values leave out spin–orbit coupling.", "The remaining notes are on the crystal's structure and ground state.", "Without a U, r²SCAN can turn an insulating oxide or halide with moments into a metal.", "The magnetic orders were compared without spin–orbit coupling, which is strong on Os, and can change which is lowest.", "r²SCAN can give a metal moments that are too large, or that the real one lacks, and can choose the wrong order."], "caution": "Some of these results are doubtful; see the notes after them.", "structure": {"cell": {"a": 5.913, "b": 10.32, "c": 6.186, "beta": 105.23}, "sites": [["Na", "4g", 0, 0.1683, 0], ["Tl", "2c", 0, 0, 0.5], ["Tl", "4h", 0, 0.3309, 0.5], ["Os", "2b", 0, 0.5, 0], ["O", "4i", 0.3081, 0, 0.2146], ["O", "8j", 0.1915, 0.371, 0.1703]], "relaxed_in": "r²SCAN", "starting_structure": "a calculated one from the Alexandria database"}, "values": {"curie_temperature_K": 148, "mean_field_temperature_K": 255, "curie_weiss_temperature_K": 255, "model_keeps_the_order": true, "magnon_bandwidth_meV": 237, "spin_wave_stiffness_meV_Å2": 589, "exchange_stiffness_pJ_per_m": 1.3, "mean_spins_with_what_they_induce_μB": {"Os": 1.0}, "chief_couplings": [{"pair": "Os–Os", "distance_Å": 5.91, "neighbours": 2, "J_meV": -0.28}, {"pair": "Os–Os", "distance_Å": 5.95, "neighbours": 4, "J_meV": 2.3}, {"pair": "Os–Os", "distance_Å": 6.19, "neighbours": 2, "J_meV": 24.9}, {"pair": "Os–Os", "distance_Å": 8.0, "neighbours": 4, "J_meV": 1.0}, {"pair": "Os–Os", "distance_Å": 9.12, "neighbours": 4, "J_meV": 0.33}, {"pair": "Os–Os", "distance_Å": 12.03, "neighbours": 4, "J_meV": 0.49}]}, "ground_state": {"method": "r²SCAN", "program": "dft", "energy_above_hull_meV_per_atom": 13, "magnetic_order": "ferromagnetic"}, "notes_on_the_results": {"notes": ["An oxide or a halide without a gap is often a false metal, whose couplings can be far from the real crystal's.", "In this calculation it is a metal.", "All of one atom's couplings add up to: Os +66.0 meV. The model fades them out between 12 and 24 Å, and each sum is of the faded ones, though the chief couplings are given whole.", "In the model this order is stable against every small turn, so no spiral, canting or other order lies lower.", "Moments this small change their size as they turn, which the model leaves out, so the temperatures may be wrong by a factor of two or more.", "The magnons are from linear spin-wave theory without anisotropy. Their stiffness is the geometric mean of three principal values that run from 130 to 2000 meV Å². The higher magnons would be broadened by the electrons' spin flips. The model holds these small moments at a fixed size, so its magnons may be far off.", "The response is on a k-mesh of 525 points, with a smearing of 0.1 eV.", "A metal's distant couplings converge slowly. In our test on 142 metals of up to 16 atoms, by the force theorem, a k-mesh 1.5 times as fine, with the couplings faded out by 36 Å, changed the mean-field temperature by a median 1%. It changed those stiffnesses and magnon speeds that we would give as values by a median 3%, and one in ten by over 14%, and it reversed the order's stability against small turns in 9 of the metals."]}, "run_times": {"this_property": ["r²SCAN single point (12 atoms, 100 k-points, spin-polarised, light settings): 12 s on 4 vCPUs (Intel Xeon).", "r²SCAN single point with exchange couplings (12 atoms, 525 k-points, spin-polarised): 9.6 min on 8 vCPUs (Intel Xeon).", "UppASD, classical Heisenberg Monte Carlo temperature scan with the model's ground state and spin waves (1 spin and 159 couplings per cell, supercells of some thousands of spins): 3.1 min on 2 vCPUs (AMD EPYC).", "Together these used 84 vCPU-minutes."]}}